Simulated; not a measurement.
{"formula": "MgHf3In4", "space_group": "Pmna", "property": "relaxed structure and formation energy", "method": {"name": "r²SCAN", "program": "dft", "known_error": "On alloys and other crystals with few anions or none in our tests, it missed measured formation enthalpies by 0.05 eV per atom and volumes by 1.5% on average. Its competing phases and elements may have used any of our builds. Put on one zero, their energies agreed within 0.13 meV per atom in nine of ten, but about one magnetic run in fifty ended in another state."}, "notes": ["A learned potential took the relaxation's first steps, and DFT finished it. No distortion of lower symmetry was looked for, except any that an order of spins or orbitals brings, so the crystal may be unstable against one.", "The values with spin–orbit coupling rest on a further run, with no atom moved. All the others leave it out.", "The hull is built from a list of measured and predicted phases of these elements, in the same method. Most of those were relaxed by a learned potential and then loosely by DFT, which in a few left the potential's cell as it was.", "In our tests the cohesive energies of 22 transition metals missed by 0.4 eV per atom on average, and a compound carries its elements' errors in proportion.", "The states at the Fermi level are averaged over about 0.1 eV.", "A label such as Hf1 counts that element's sites, in the structure's order.", "The formation energy is relative to hcp Mg, hcp Hf and tetragonal In.", "Our list of phases has no other structure of this formula, so none was compared."], "structure": {"cell": {"a": 9.11, "b": 6.134, "c": 6.146}, "sites": [["Mg", "2a", 0, 0, 0], ["Hf", "2c", 0.5, 0.5, 0], ["Hf", "4g", 0.25, 0.255, 0.25], ["In", "2b", 0.5, 0, 0], ["In", "2d", 0, 0.5, 0], ["In", "4g", 0.25, 0.7478, 0.25]], "relaxed_in": "r²SCAN", "before_relaxation": {"source": "a calculated one from the Alexandria database", "space_group": "Pmna", "cell": {"a": 9.175, "b": 6.161, "c": 6.178}, "sites": [["Mg", "2a", 0, 0, 0], ["Hf", "2c", 0.5, 0.5, 0], ["Hf", "4g", 0.25, 0.2573, 0.25], ["In", "2b", 0.5, 0, 0], ["In", "2d", 0, 0.5, 0], ["In", "4g", 0.25, 0.7496, 0.25]]}}, "values": {"formation_energy_eV_per_atom": -0.206, "energy_above_hull_meV_per_atom": 49, "cohesive_energy_eV_per_atom": 4.01, "band_gap_eV": 0.0, "states_at_fermi_level_per_eV_per_atom": 0.49, "unenhanced_sommerfeld_coefficient_mJ_per_K2_per_mol_of_atoms": 1.16, "density_g_per_cm3": 9.86, "volume_Å3_per_atom": 21.46, "magnetic_order": "none", "formation_energy_with_spin_orbit_eV_per_atom": -0.21, "band_gap_with_spin_orbit_eV": 0.0, "states_at_fermi_level_with_spin_orbit_per_eV_per_atom": 0.5, "dimensions_of_bonding": 3, "is_polar": false, "nearest_neighbours_Å": {"Hf–In": 3.02, "Mg–In": 3.07}, "neighbours": {"Mg": "8 In (4 at 3.07 and 4 at 3.15 Å) and 4 Hf at 3.16 Å [cuboctahedron]", "Hf1": "8 In (4 at 3.07 and 4 at 3.14 Å) and 4 Hf at 3.13 Å [cuboctahedron]", "Hf2": "8 In at 3.02 to 3.16 Å, 2 Hf at 3.13 Å and 2 Mg at 3.16 Å [cuboctahedron]", "In1": "6 Hf (2 at 3.07 and 4 at 3.16 Å), 2 Mg at 3.07 Å and 4 In at 3.15 Å [cuboctahedron]", "In2": "2 Mg at 3.07 Å, 6 Hf (2 at 3.07 and 4 at 3.13 Å) and 4 In at 3.14 Å [cuboctahedron]", "In3": "6 Hf at 3.02 to 3.14 Å, 4 In (2 at 3.14 and 2 at 3.15 Å) and 2 Mg at 3.15 Å [cuboctahedron]"}, "lowest_mixture_of_other_formulas": [{"formula": "MgHf2In3", "space_group": "Cmmm", "share_of_atoms": 0.75, "formation_energy_eV_per_atom": -0.254, "structure_is_by_analogy": true}, {"formula": "HfIn", "space_group": "P4/mmm", "share_of_atoms": 0.25, "formation_energy_eV_per_atom": -0.257, "structure_is_by_analogy": true}], "energy_above_that_mixture_meV_per_atom": 49}, "notes_on_the_results": {"notes": ["No lower state came from starting with parallel or opposed spins. The first, coarse run had moments, which died in the relaxation."]}, "run_times": {"relaxation_and_ground_state": ["The learned potential PET-MAD, first guess at the structure, which DFT may not use (16 atoms): 11 s on 4 vCPUs (AMD EPYC).", "r²SCAN single point, 2 runs (16 atoms): 34 s (96 k-points, light settings) and 50 s (24 k-points, spin-polarised) on 4 vCPUs (Intel Xeon).", "r²SCAN single point, 9 runs: from 7 s (16 atoms, 96 k-points, spin-polarised, light settings) to 82 s (32 atoms, 48 k-points, spin-polarised, light settings) on 16 vCPUs, summing to 4.8 min.", "r²SCAN relaxation, 2 runs (16 atoms, 120 k-points, spin-polarised, 5 steps): 73 to 88 s each on 16 vCPUs (Intel Xeon).", "r²SCAN single point with band energies (16 atoms, 150 k-points, bands at 143 k-points): 14 s on 16 vCPUs (AMD EPYC).", "r²SCAN single point with density of states (16 atoms, 64 k-points, 512-point k-mesh for the density of states): 8 s on 16 vCPUs (AMD EPYC).", "r²SCAN+SOC single point with density of states (16 atoms, 64 k-points, 512-point k-mesh for the density of states): 85 s on 16 vCPUs (Intel Xeon).", "Together these used 2.6 vCPU-hours."]}}